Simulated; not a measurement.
{"step": "CHCHCHCHC* → CCHCHCHC* + H*", "face": "Ru(0001)", "about": "Part of a network of reactions for the thermal atomic layer deposition of Ru on itself. The slab was cut from the crystal at rev-vdW-DF2's lattice (a = 2.711, c = 4.276 Å), and is 6.4 Å thick, with its lowest 50% of atoms held. In rev-vdW-DF2's tests of this slab with Cl, CO and an adatom, a finer k-mesh than the energies' moved an energy of adsorption by up to 0.01 eV (0.5%), a wider cell (where the site was the same) by 0.01 eV (0.6%), and more held layers by 0.07 eV (3.3%), where the percentages are of those energies' mean size.", "method": "Plane-wave PAW DFT in our DFT code. rev-vdW-DF2 made the structures and vibrations, from starts that learned potentials proposed, and r²SCAN+rVV10, optB88-vdW and RPBE are single points on those structures. optB88-vdW is close kin to rev-vdW-DF2, so their agreement shows little, and RPBE has no dispersion, so it binds large fragments too weakly. A star marks what is adsorbed. Each fragment is alone in its cell on a clean face, where a film that grows is crowded and rough. Energies are electronic, with no zero-point energy unless they say so. The slab is Ru64, with its lowest 32 atoms held, in a cell of 1.02 nm² by 22.5 Å, with a dipole correction. Its k-mesh is 2×2 shifted for structures and 3×3 shifted for energies, which are extrapolated from a Gaussian smearing of 0.2 eV. Each energy had a search for lower electronic states. rev-vdW-DF2's also tested for a magnet, and the other methods have spin only where it found one. Wavenumbers are with the slab held still, so by the reduced mass the stretch of a bond to one of its atoms is too low, by up to about half where that atom is much the lighter. Reactants and products are each at their lowest found, and apart, from runs that aren't among those timed here. Atoms count as bonded within 1.22 times the sum of their covalent radii plus 0.1 Å, and hollows of different stacking aren't told apart.", "search": "The learned potential PET-MAD began 18 scans and 40 guesses with the bonds half made, and refined the lowest, which it also tried at 24 other places. Another learned potential climbed from 32 copies of the lowest tops. DFT tried 2 of the lowest paths, and a lower one may exist. Moves between sites and conformers are taken to be faster than the step. One calculator jumped between all these structures, which is the likely cause of any warning on its trajectory's energy.", "known_errors": ["Against 15 barriers of small molecules on Ru, Rh, Ir and NiAl, derived from measurements (three are those of functionals that match molecular beams, one of them RPBE), the mean absolute error was 0.41 eV (46% of the mean size) in rev-vdW-DF2, 0.50 (55%) in r²SCAN+rVV10, 0.35 (39%) in optB88-vdW and 0.16 (18%) in RPBE. On average rev-vdW-DF2 put the 7 from the gas 0.56 eV (77%) too low, the 5 splittings on the surface 0.29 eV (31%) too low and the 3 recombinations 0.28 eV (22%) too high. In rev-vdW-DF2, 29 differences between them of over 0.2 eV (0.87 on average) were 58% off, and 86% had the right sign. So rev-vdW-DF2 missed our pass mark (0.2 eV and 25%, with differences under 50% off and 85% right in sign). RPBE met it. Trends between faces are barely tested. No measured case had a halogen, a precursor or a large ligand, or was on Mo or a silicide.", "A random 162 steps were searched again on PET-MAD alone, about three times as hard and from another seed. In rev-vdW-DF2 its top was over 0.1 eV lower (about 14% of a typical barrier) in 24, and that much higher in 11. Only 10 of the lower ones were converged saddles that lead to the products, and those were at most 0.5 eV lower.", "As a test of the program alone, VASP made r²SCAN+rVV10 single points on the same structures for 1099 steps of smaller fragments without spin. Its barriers differed from our DFT code's by a mean 0.004 eV (0.6% of their mean size), and by at most 0.03."], "outcome": "The top is a saddle that was converged on DFT's forces, with a negative curvature along its mode. DFT relaxations from its two sides gave the structures before and after it. Those could stop at 0.05 eV/Å, so either may be a shelf and no true minimum.", "top_above_the_reactants_eV": {"rev-vdW-DF2": 0.15, "r²SCAN+rVV10": 0.15, "optB88-vdW": 0.17, "RPBE": 0.15, "range": "0.02 eV, 13% of their mean size (0.02 eV without RPBE)"}, "reaction_energy_eV": {"rev-vdW-DF2": -0.42, "r²SCAN+rVV10": -0.45, "optB88-vdW": -0.41, "RPBE": -0.42, "range": "0.04 eV, 9% of their mean size (0.04 eV without RPBE)", "signs": "agree"}, "rates": {"about": "By transition-state theory, at kT/h over the highest in free energy of the top and the two sides, with no tunnelling, diffusion or count of equivalent paths. Where two fragments meet, a constant is per site, and is to be multiplied by both coverages. The adsorbate's atoms vibrate harmonically on a rigid slab, with imaginary modes and those under 50 cm⁻¹ raised to that, which understates the entropy of what is loosely bound.", "°C": [200, 300, 400], "forward": {"rev-vdW-DF2_zero_point_change_to_the_top_eV": -0.1, "rev-vdW-DF2_prefactor_over_the_top_at_300_°C_per_s": "1.0e+13", "log10_rate_constant_per_s": {"rev-vdW-DF2": [12.3, 12.5, 12.6], "r²SCAN+rVV10": [12.4, 12.5, 12.7], "optB88-vdW": [12.2, 12.4, 12.5], "RPBE": [12.4, 12.5, 12.7], "range": [0.2, 0.1, 0.2], "range_without_RPBE": [0.2, 0.1, 0.2]}}, "backward": {"rev-vdW-DF2_zero_point_change_to_the_top_eV": -0.01, "rev-vdW-DF2_prefactor_over_the_top_at_300_°C_per_s": "1.0e+13", "log10_rate_constant_per_s": {"rev-vdW-DF2": [7.0, 8.1, 8.9], "r²SCAN+rVV10": [6.7, 7.9, 8.7], "optB88-vdW": [7.0, 8.1, 8.9], "RPBE": [7.0, 8.1, 8.9], "range": [0.3, 0.2, 0.2], "range_without_RPBE": [0.3, 0.2, 0.2]}}}, "in_rev-vdW-DF2": {"apart": {"CHCHCHCHC*": "C to 3 Ru (×2); C to 1 Ru (×2); H to 1 Ru", "CCHCHCHC*": "C to 3 Ru (×2); C to 1 Ru (×2)", "H*": "H to 3 Ru"}, "along_the_path": {"before": {"eV_against_the_top_on_the_structures_mesh": -0.16, "parting_C8–H9_Å": 1.18, "bonded": "C to 3 Ru (×2); C to 1 Ru (×2); H to 1 Ru"}, "top": {"eV_against_the_top_on_the_structures_mesh": 0.0, "parting_C8–H9_Å": 1.54, "bonded": "C to 3 Ru (×2); C to 1 Ru (×2); H to 1 Ru"}, "after": {"eV_against_the_top_on_the_structures_mesh": -0.57, "parting_C8–H9_Å": 3.1, "bonded": "C to 3 Ru (×2); C to 1 Ru (×2); H to 3 Ru"}}, "at_the_top": {"bonds_to_the_slab_Å": {"C1–Ru(s)": [1.98, 2.0, 2.11], "C2–Ru(s)": [2.26], "C6–Ru(s)": [2.27], "C8–Ru(s)": [2.0, 2.02, 2.13], "H9–Ru(s)": [1.68]}, "own_bonds_Å": {"C1–C2": 1.43, "C2–H3": 1.09, "C2–C4": 1.42, "C4–H5": 1.09, "C4–C6": 1.43, "C6–H7": 1.09, "C6–C8": 1.43}, "bader_charge_e": -0.95, "bader_charges_e": {"C1": -0.48, "C2": -0.08, "H3": 0.06, "C4": -0.04, "H5": 0.06, "C6": -0.08, "H7": 0.06, "C8": -0.42, "H9": -0.04}, "work_function_eV": {"clean": 5.3, "with_it": 4.62}, "d_band_centre_of_the_bonded_atoms_when_clean_eV": -1.46, "largest_move_of_a_slab_atom_Å": 0.14, "wavenumbers_cm-1": "762i 150 192 289 304 407 449 465 496 523 563 606 763 800 821 906 971 1112 1175 1190 1331 1392 1407 1820 3045 3051 3066", "structure_Å": "C1 0.00 0.00 1.30; C2 -0.99 -0.45 2.23; H3 -0.86 -1.38 2.78; C4 -2.12 0.36 2.55; H5 -2.89 -0.11 3.17; C6 -2.28 1.74 2.26; H7 -3.03 2.29 2.83; C8 -1.40 2.42 1.36; H9 -1.46 3.90 1.76; Ru(s) -1.50 -0.83 0.06; Ru(s) -0.04 1.62 0.13; Ru(s) 1.34 -0.81 0.08; Ru(s) -2.86 1.55 0.07; Ru(s) -1.43 3.98 0.08"}}, "run_times": ["a search for a fragment's poses with the learned potential PET-MAD (73 atoms): 201 s on 16 vCPUs (AMD EPYC).", "a search for a step's saddles with the learned potential PET-MAD (73 atoms): 503 s on 16 vCPUs (AMD EPYC).", "rev-vdW-DF2 search for a saddle and its ends in our DFT code, with the learned potential PET-MAD choosing the steps, 2 runs (73 atoms): 264 to 272 s each on 16 vCPUs (AMD EPYC).", "rev-vdW-DF2 relaxation of a slab in our DFT code (64 atoms): 29 s on 16 vCPUs (AMD EPYC).", "rev-vdW-DF2 single point on a slab in our DFT code, with a search for lower electronic states, 3 runs (64 to 73 atoms): 16 to 310 s each on 16 vCPUs (AMD EPYC).", "r²SCAN+rVV10 single point on a slab in our DFT code, with a search for lower electronic states, 2 runs (64 to 73 atoms): 120 to 130 s each on 16 vCPUs (AMD EPYC).", "optB88-vdW single point on a slab in our DFT code, with a search for lower electronic states, 2 runs (64 to 73 atoms): 32 to 45 s each on 16 vCPUs (AMD EPYC).", "RPBE single point on a slab in our DFT code, with a search for lower electronic states, 2 runs (64 to 73 atoms): 24 to 31 s each on 16 vCPUs (AMD EPYC).", "searches for saddles and their ends with a learned potential, and not DFT (73 atoms): 21 s on one shared H100.", "rev-vdW-DF2 force constants of an adsorbate by finite differences in our DFT code, 2 runs (73 atoms): 262 to 354 s each on 16 vCPUs (AMD EPYC)."]}